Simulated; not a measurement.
{"formula": "Fe2Mo3O8", "space_group": "Cmc2_1", "property": "relaxed structure and formation energy", "method": {"name": "r²SCAN+U (U = 2.5 eV on Fe and 2.7 eV on Mo)", "program": "our DFT code", "known_error": "On oxides and halides with a U in our tests, it missed measured formation enthalpies by 0.03 eV per atom and volumes by 1% on average. Its competing phases and elements may have used any of our builds. Put on one zero, their energies agreed within 0.13 meV per atom in nine of ten, but about one magnetic run in fifty ended in another state."}, "notes": ["DFT took every step of the relaxation. No distortion of lower symmetry was looked for, except any that an order of spins or orbitals brings, so the crystal may be unstable against one.", "The hull is built from a list of measured and predicted phases of these elements, in the same method. Most of those were relaxed by a learned potential and then loosely by DFT, which in a few left the potential's cell as it was.", "The energies of the metals with a U, and of O₂, F₂ and Cl₂, each have a shift that is fitted to measured formation enthalpies.", "A label such as Fe1 counts that element's sites, in the structure's order.", "The formation energy is relative to Fe's fitted energy, Mo's fitted energy and O₂'s fitted energy.", "In r²SCAN+U, our DFT code puts Mo₂O₃, of which our lists have no measured sample, 0.2 eV per Mo below a mixture of Mo and MoO₂, with the metal at its fitted energy. VASP, whose U acts on other orbitals, puts it 0.1 eV above. So the energy of a reaction in which trivalent Mo changes its valence is unsure by a few tenths of an eV per Mo, which can bear on the energy above the hull.", "In our tests on oxides, the gap in r²SCAN with a U missed measured ones by 0.5 eV on average, and was about as often too wide as too narrow.", "r²SCAN+U can choose the wrong magnetic order, or give one to a crystal that really has none.", "With a U, an order of the d orbitals can distort a crystal far more than it really does."], "caution": "Some of these results are doubtful; see the notes after them.", "values": {"formation_energy_eV_per_atom": -1.782, "energy_above_hull_meV_per_atom": 94, "band_gap_eV": 1.56, "gap_is_direct": false, "least_direct_gap_eV": 1.58, "density_g_per_cm3": 5.98, "volume_Å3_per_atom": 11.27, "magnetic_order": "antiferromagnetic", "kind_of_order_is_decided_in_this_method": true, "net_moment_μB_per_formula_unit": 0.0, "dimensions_of_bonding": 3, "is_polar": true, "nearest_neighbours_Å": {"Mo–O": 1.95, "Fe–O": 1.97}, "neighbours": {"Fe1": "6 O at 2.06 to 2.19 Å [FeO₆ octahedron, angles 76 to 98°]", "Fe2": "4 O (1 at 1.97, 2 at 2.00 and 1 at 2.04 Å) [FeO₄ tetrahedron, angles 100 to 119°]", "Mo1 and Mo2": "6 O at 1.95 to 2.16 Å and 2 Mo at 2.52 Å [MoO₆ octahedron, uneven bonds, angles 78 to 101°]", "O1 and O5": "2 Fe at 2.00 to 2.19 Å and 2 Mo at 2.07 to 2.09 Å", "O2": "1 Fe at 1.97 Å and 3 Mo (2 at 2.15 and 1 at 2.16 Å)", "O3 and O6": "2 Mo at 1.95 to 1.96 Å and 1 Fe at 2.06 to 2.09 Å", "O4": "3 Mo (2 at 2.03 and 1 at 2.04 Å)"}, "shortest_distances_of_other_pairs_Å": {"Fe–Mo": 3.25, "Fe–Fe": 3.37}, "lowest_mixture_of_other_formulas": [{"formula": "MoO2", "space_group": "P4_2/mnm", "share_of_atoms": 0.462, "formation_energy_eV_per_atom": -2.052, "structure_is_from": "the Materials Project"}, {"formula": "Fe3O4", "space_group": "Imma", "share_of_atoms": 0.269, "formation_energy_eV_per_atom": -1.65, "structure_is_from": "the Materials Project"}, {"formula": "FeMo2O4", "space_group": "I4_1/amd", "share_of_atoms": 0.269, "formation_energy_eV_per_atom": -1.8, "structure_is_from": "our own calculations"}], "energy_above_that_mixture_meV_per_atom": 94, "lower_form_from_a_second_start": {"space_group": "P2_1", "cell": {"a": 6.166, "b": 9.441, "c": 6.179, "beta": 119.15}, "sites": [["Fe", "2a", 0.1642, 0, 0.3341], ["Fe", "2a", 0.1646, 0.3802, 0.3385], ["Mo", "2a", 0.1697, 0.1695, 0.8449], ["Mo", "2a", 0.3361, 0.6677, 0.1567], ["Mo", "2a", 0.3398, 0.6698, 0.6629], ["O", "2a", 0.0235, 0.5401, 0.0316], ["O", "2a", 0.0234, 0.5435, 0.4693], ["O", "2a", 0.165, 0.7866, 0.3269], ["O", "2a", 0.1665, 0.7596, 0.8238], ["O", "2a", 0.3279, 0.2615, 0.1773], ["O", "2a", 0.3306, 0.2596, 0.672], ["O", "2a", 0.4633, 0.5417, 0.4695], ["O", "2a", 0.4975, 0.0573, 0.0106]]}}, "measured": ["Measured at an unlisted temperature, in space group P6_3mc: a = 5.781 Å and c = 10.060 Å (Kanazawa and Sasaki, Acta Crystallographica C, 1986; COD 9007714). The relaxed volume is 0.7% larger. The relaxed crystal is less symmetric than the measured one: its cell's shape differs by strains of up to 0.5%, and its atoms are displaced by up to 0.05 Å.", "The measured optical gap is 1 eV, taken as a direct gap, at room temperature, from a Tauc plot of absorption, on a single crystal, taken here to be of the form with space group P6_3mc (Park et al., arXiv:2203.02402, 2022).", "The measured magnetic order of its Fe atoms is antiferromagnetic, with antiparallel, uncompensated moments in layers that stack antiferromagnetically, at 1.5 K, by elastic neutron scattering, on single crystals (Bao et al., Nature Communications, 2023).", "The measured Néel temperature of its Fe atoms is about 60 K, by dilatometry, on a single crystal (Reschke et al., arXiv:2004.14038, 2020).", "A real order can be non-collinear, or repeat over a longer distance than any of the few arrangements that are calculated.", "Measured on Fe2Mo3O8 (polar hexagonal A2Mo3O8 (kamiokite type), P63mc): band gap 1.0 eV (single crystal, optical transmittance).", "Measured on Fe2Mo3O8 (kamiokite, P63mc): density 5.96 g/cm³ (measured specific gravity).", "Measured on Fe2Mo3O8 (P63mc): optical gap 1.0 eV (taken as a direct gap, at room temperature, from a Tauc plot of absorption, on a single crystal).", "Measured on Fe2Mo3O8 (P63mc): volume 11.20 Å³/atom (diffraction).", "Measured on Fe2Mo3O8 (P63mc): volume 11.16 Å³/atom (diffraction)."], "structure": {"cell": {"a": 5.778, "b": 10.014, "c": 10.13}, "sites": [["Fe", "4a", 0, 0.1684, 0], ["Fe", "4a", 0, 0.1685, 0.4403], ["Mo", "4a", 0, 0.3548, 0.7371], ["Mo", "8b", 0.2182, 0.4275, 0.2373], ["O", "4a", 0, 0.0152, 0.8528], ["O", "4a", 0, 0.1654, 0.6345], ["O", "4a", 0, 0.3333, 0.1218], ["O", "4a", 0, 0.4996, 0.3775], ["O", "8b", 0.2342, 0.2449, 0.8471], ["O", "8b", 0.2496, 0.0826, 0.1229]], "relaxed_in": "r²SCAN+U (U = 2.5 eV on Fe and 2.7 eV on Mo)", "before_relaxation": {"source": "a measured one from the Crystallography Open Database", "space_group": "P6_3mc", "cell": {"a": 5.781, "c": 10.06}, "sites": [["Fe", "2b", "1/3", "2/3", 0], ["Fe", "2b", "1/3", "2/3", 0.4384], ["Mo", "6c", 0.146, 0.854, 0.7004], ["O", "2a", 0, 0, 0.0581], ["O", "2b", "1/3", "2/3", 0.8018], ["O", "6c", 0.1665, 0.8335, 0.3152], ["O", "6c", 0.4872, 0.5128, 0.5859]]}}, "notes_on_the_results": {"notes": ["The crystal's structure is within 0.1 Å of space group P6_3mc.", "The crystal's relaxation began in space group P6_3mc with 26 atoms in the primitive cell, and didn't keep that symmetry.", "Through its 6 O, Fe1 shares edges with 3 Mo, and corners with 3 Fe (Fe–O–Fe 107 to 110°) and 6 Mo. Through its 4 O, Fe2 shares corners with 3 Fe (Fe–O–Fe 107 to 110°) and 9 Mo. Through its 6 O, each Mo shares edges with 1 Fe and 4 Mo, and corners with 5 Fe.", "Started from a learned potential's guess instead, DFT relaxes the crystal into another form, with space group Cmc2_1 and 12.08 Å³ per atom, which is 5 meV per atom lower, and which the energy above the hull doesn't count. That form is antiferromagnetic, with moments of up to 3.49 μB within atomic spheres.", "That form is given in the lower symmetry that it has within 0.03 Å.", "Neighbours in that form: Fe1 has 4 O at 2.01 to 2.09 Å [FeO₄, with angles of 100 to 120°]. Fe2 has 6 O at 2.06 to 2.24 Å [FeO₆ octahedron, angles 76 to 97°]. Mo1, Mo2 and Mo3 have 6 O at 1.97 to 2.14 Å [MoO₆ octahedron, angles 81 to 104°]. O1, O2 and O7 have 2 Fe at 2.01 to 2.24 Å and 2 Mo at 2.07 to 2.09 Å. O3 has 1 Fe at 2.02 Å and 3 Mo (1 at 2.11, 1 at 2.12 and 1 at 2.14 Å). O4, O5 and O6 have 2 Mo at 1.97 to 2.00 Å and 1 Fe at 2.06 to 2.13 Å. O8 has 3 Mo at 2.06 Å. The shortest Mo–Mo distance is 3.05 Å, Fe–Mo 3.25 Å and Fe–Fe 3.59 Å.", "The other values and the later notes are of the crystal, and not of that form.", "Another structure of this formula, one from the Materials Project in space group P6_3mc too, lies 1 meV per atom below the crystal, which counts as a tie, and its volume is about 5% larger.", "Occupations of the d shells' natural orbitals, out of 1 for each spin, with U = 2.5 eV on Fe and 2.7 eV on Mo: Fe2, majority 1.00, 0.99 × 4 and minority 0.98, 0.09 × 2, 0.07, 0.04; Fe1, majority 1.00 × 2, 0.99 × 3 and minority 0.96, 0.12, 0.09, 0.04, 0.03; Mo1, 0.62, 0.57, 0.36, 0.32, 0.29 in both spins; Mo2, 0.62, 0.57, 0.36, 0.32, 0.29 in both spins.", "The electrons with a U may settle in several states, and this is the lowest that a search found in this cell. The orbitals with a U have less symmetry than the starting structure, and the atoms were free to follow.", "The band gap is indirect, from a point near k = (0.27, 0, 0) to Γ. At their nearest, the two edges' k-points lie 0.29 Å⁻¹ apart. The least direct gap lies at a point near k = (0.22, 0, 0). Here k is in the reciprocal axes of the conventional cell.", "A U works against bonds between atoms of Mo or W, and favours moments in their place. In our tests on real crystals that kept such bonds, the U raised the energies above the hull of four oxides of the type A₂Mo₃O₈ by 90 to 125 meV per atom, but those of two other oxides by under 40. There are such bonds in this crystal, whose energy above the hull may therefore be much too high, unless the competing phases have them too."]}, "run_times": {"relaxation_and_ground_state": ["Our DFT code, r²SCAN+U single point, 4 runs (26 atoms, spin-polarised): from 96 s (48 k-points) to 10 min (32 k-points) on 4 vCPUs, summing to 18 min.", "Our DFT code, r²SCAN+U single point, 3 runs (26 atoms, 48 k-points, spin-polarised): 3.4 to 4.0 min each on 16 vCPUs, summing to 11 min.", "Our DFT code, r²SCAN+U search for the lowest filling of the orbitals, 7 runs (spin-polarised, light settings): from 4.2 min (52 atoms, 4 k-points) to 26 min (26 atoms, 18 k-points) on 4 vCPUs, summing to 98 min.", "Our DFT code, r²SCAN+U single point, 34 runs (26 atoms): from 27 s (24 k-points, light settings) to 11 min (48 k-points, spin-polarised) on 4 vCPUs, summing to 60 min.", "Our DFT code, r²SCAN+U single point, 32 runs (spin-polarised): from 15 s to 1.9 min (both of those: 52 atoms, 12 k-points, light settings) on 16 vCPUs (AMD EPYC), summing to 20 min.", "Our DFT code, r²SCAN+U single point, with its SCF unconverged, 3 runs (26 atoms, 48 k-points, spin-polarised): 7.8 to 14 min each on 4 vCPUs, summing to 30 min.", "Our DFT code, r²SCAN+U relaxation, 20 runs (spin-polarised): from 36 s (26 atoms, 120 k-points, 2 steps) to 7.0 min (26 atoms, 144 k-points, 7 steps) on 16 vCPUs (AMD EPYC), summing to 50 min.", "Our DFT code, r²SCAN+U single point with band energies, 3 runs (26 atoms, 144 k-points, spin-polarised): from 43 s (bands at 9 k-points) to 60 s (bands at 74 k-points) on 16 vCPUs (AMD EPYC), summing to 2.5 min.", "Together these used 36 vCPU-hours."]}}